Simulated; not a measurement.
{"formula": "TlI", "space_group": "Pm-3m", "property": "relaxed structure and ground state", "method": {"name": "r²SCAN-L", "program": "VASP 6.6.1", "in_general": "The crystal is relaxed with density functional theory in VASP, a plane-wave PAW code, using r²SCAN-L, a meta-GGA functional that takes the density's Laplacian in place of the orbitals' kinetic energy, with spin. DFT starts from a learned potential's guess (PET-MAD or PET-OMat) where that lies near the starting structure, and from the starting structure too where the guess goes far. A few collinear magnetic orders are tried wherever a moment survives, and the relaxation keeps the starting symmetry unless such an order lowers it. All this is at 0 K, for perfectly ordered crystals, without zero-point energy, spin–orbit coupling, a Hubbard U or long-range dispersion forces. VASP gives the energies, forces and stresses, and our own optimiser moves the atoms and the cell, with the stress corrected for the finite cutoff. With moments it converges badly in VASP at these settings. In our tests on 16 small magnets a tenth of its runs failed, and only four crystals had a result after four or more hours on 16 CPUs. Four elements that it doesn't take here converged in it to energies that seem too low by over 0.1 eV per atom, and a compound could do the same.", "caveats": ["Spin–orbit coupling, which is left out, may narrow this gap. In our tests on 202 insulators with thallium, pooled over methods from PBE and r²SCAN to hybrids and G₀W₀, it took 0.15 eV off the gap in the median, and up to 1.0.", "In our tests this functional took one or more elements, which it isn't run on, to energies that seem too low by over 0.1 eV per atom. A compound could do the same."]}, "structure": {"cell": {"a": 4.256}, "sites": [["Tl", "1a", 0, 0, 0], ["I", "1b", 0.5, 0.5, 0.5]], "relaxed_in": "r²SCAN-L", "starting_structure": "a calculated one from the Materials Project", "before_relaxation": {"space_group": "Pm-3m", "cell": {"a": 4.238}, "sites": [["Tl", "1a", 0, 0, 0], ["I", "1b", 0.5, 0.5, 0.5]]}}, "values": {"volume_Å3_per_atom": 38.55, "density_g_per_cm3": 7.14, "formation_energy_eV_per_atom": -0.749, "band_gap_eV": 2.06, "least_direct_gap_eV": 2.43, "magnetic_order": "none"}, "notes_on_the_results": {"notes": ["Relaxed TlI: space group Pm-3m, 2 atoms in the primitive cell, 38.55 Å³ per atom, 7.14 g/cm³", "Neighbours: Tl has 8 I at 3.69 Å [TlI₈ cube]. I has 8 Tl at 3.69 Å.", "Formation energy: −0.749 eV per atom, from hcp Tl (space group P6_3/mmc) and solid I₂ (space group Cmce).", "Magnetism: no moments survive from a start with parallel spins.", "Band gap (r²SCAN-L): 2.06 eV, indirect, from a point near k = (0.17, 0.17, 0.17) to R. The least direct gap is 2.43 eV, at X. Spin–orbit coupling, which is left out, may narrow this gap. In our tests on 202 insulators with thallium, pooled over methods from PBE and r²SCAN to hybrids and G₀W₀, it took 0.15 eV off the gap in the median, and up to 1.0. Here k is in the reciprocal axes of the conventional cell."]}, "run_times": {"this_calculation": ["VASP, r²SCAN-L single point (2 atoms, 54 k-points, spin-polarised, light settings): 33 s on 4 vCPUs (Intel Xeon).", "The learned potential PET-OMat, finite-difference Hessian to precondition DFT's relaxation, 2 runs (2 atoms): 8 s each on 4 vCPUs.", "VASP, r²SCAN-L relaxation, 2 runs (2 atoms, 3 steps): 3.4 min (54 k-points) and 4.6 min (256 k-points) on 4 vCPUs.", "VASP, r²SCAN-L single point with band energies (2 atoms, 108 k-points, bands at 95 k-points): 3.1 min on 4 vCPUs (AMD EPYC).", "Together these used 48 vCPU-minutes."]}}